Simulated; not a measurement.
{"formula": "Zr2N2Se", "space_group": "P6_3/mmc", "property": "point defect", "of": {"defect": "interstitial H"}, "method": {"name": "DD-RSH-CAM supercell at one k-point, with the atoms held where r²SCAN left them after a search in PBEsol, and corrected for its size", "program": "VASP 6.6.1, with our DFT code for the band gap and the permittivities, and pydefect 0.10.1 for the correction", "known_error": "Hydrogen's levels were 0.13 eV from measured ones on average in eight semiconductors."}, "notes": ["Charges from +1 to −1 were calculated, in a supercell of 70 atoms whose images lie 9.7 Å apart. There, at one mean-value k-point, away from Γ, VASP relaxed eleven defect structures with PBEsol, and then, with r²SCAN, the best at each charge that the defect held. A relaxation stops, often at its first step in the second functional, once it is predicted to gain under 4 meV more in the first or 8 meV in the second, and that gain is counted. One that runs out of steps may have up to 50 meV left. The size correction (after Kumagai and Oba) uses a static permittivity of 21 to 28 by axis.", "Only its likeliest places were calculated, so a lower one may have been missed. Only the nearest neighbours are listed, so longer bonds may be left out."], "caution": "Some of these results are doubtful; see the notes after them.", "values": {"host_band_gap_eV": 1.2, "stable_charges": [1, -1], "further_charges_may_be_stable": true, "transition_levels": [{"charges": "+1/-1", "above_valence_band_eV": 1.19, "below_conduction_band_eV": 0.02}]}, "structure": {"cell": {"a": 3.653, "c": 13.259}, "sites": [["Zr", "4f", "1/3", "2/3", 0.0982], ["N", "4f", "1/3", "2/3", 0.5658], ["Se", "2b", 0, 0, 0.25]], "relaxed_in": "r²SCAN", "starting_structure": "a calculated one from the Materials Project"}, "ground_state": {"method": "r²SCAN", "program": "our DFT code", "energy_above_hull_meV_per_atom": 0, "magnetic_order": "none"}, "notes_on_the_results": {"notes": ["VASP then ran DD-RSH-CAM on two of the defect's structures and on the perfect cell, with the atoms held. Those are the states that were stable in r²SCAN or might become so, and the hybrid hasn't tested any other charge. The valence-band top is the perfect cell's highest level, moved by r²SCAN's step from its k-point to the true top, and the gap of 1.2 eV is DD-RSH-CAM's by our DFT code. DD-RSH-CAM's share of exact exchange falls from 100% at short range to 11% at long range, which is the inverse of the crystal's electronic permittivity, and is half way between at 0.3 Å. Where a band edge is made of d levels whose shell isn't full, DD-RSH-CAM's gap can be far too wide: by 1 to 3 eV in the monoxides from MnO to NiO (Liu et al., 2020, J. Phys.: Condens. Matter 32, 015502). In our tests it is 0.7 eV too wide in TiO₂, whose shell is empty, and in LiCoO₂, whose cobalt has no moment, it is 6.5 eV where HSE06 gives 4.2.", "As the Fermi level rises through the gap, the defect's charge goes from +1 to −1. (+1/−1) lies 1.19 eV above the valence-band top and 0.02 eV below the conduction-band bottom. It takes more than one electron at once, but there the charge 0 lies 0.01 eV higher by a hydrogen-like estimate, so near that a negative U isn't shown.", "Counting from the valence-band top, the study from r²SCAN's energies, in HSE06's gap of 1.2 eV, has (+1/−1) at 1.07 eV. That puts (+1/−1) 0.09 eV below HSE06's conduction-band bottom.", "At a charge of +1, it has 1 N at 1.04 Å. At a charge of −1, it has 3 Zr at 2.06 Å and 3 N at 2.26 Å.", "The level (+1/−1) lies so near the conduction-band bottom that the charge −1 may not be stable.", "The remaining notes are on the crystal's structure and ground state.", "Learned potentials relaxed some other structures of this formula and put them higher, and DFT didn't calculate them, so one may still be lower.", "At its size, the gap in r²SCAN is typically 20 to 40% too narrow, by our tests, and can be under half the real one."]}, "run_times": {"this_property": ["Our DFT code, r²SCAN DFPT permittivity and Born charges with their ground state (10 atoms, 128 k-points, further k-points of its own for the field's response): 12 s on 16 vCPUs (AMD EPYC).", "Our DFT code, RPA@r²SCAN dielectric matrix at one q-point with its ground state (10 atoms, 9 k-points, 639 empty bands, 150 eV screening cutoff): 12 s on 16 vCPUs (Intel Xeon).", "Our DFT code, DD-RSH-CAM single point (10 atoms, 128 k-points): 52 s on 16 vCPUs (Intel Xeon).", "Our DFT code, DD-RSH-CAM's screened stand-in single point with band energies (10 atoms, 128 k-points, bands at 1 k-point): 1.7 min on 16 vCPUs (Intel Xeon).", "Our DFT code, r²SCAN single point (10 atoms, 98 k-points): 6 s on 4 vCPUs (Intel Xeon Platinum 8488C).", "Our DFT code, HSE06 single point with band energies (10 atoms, 128 k-points, bands at 1 k-point): 42 s on 16 vCPUs (Intel Xeon).", "Our DFT code, r²SCAN single point with band energies (10 atoms, 192 k-points, bands at 4 k-points): 6 s on 4 vCPUs (Intel Xeon).", "Our DFT code, r²SCAN DFPT Γ-point phonons, permittivity and Born charges with their ground state (10 atoms, 128 k-points, further k-points of its own for the field's response): 19 s on 16 vCPUs (AMD EPYC).", "pydefect, finite-size charge corrections, 13 runs: 2 to 3 s each on 4 vCPUs (AMD EPYC), summing to 29 s.", "Its runs, timed or not, include those on the perfect crystal, and the semilocal search for the defect's structures."]}}